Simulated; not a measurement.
{"formula": "KHSe3", "space_group": "P-1", "property": "one free layer's structure and bands, and the energy to peel it off the crystal", "method": {"name": "r²SCAN+rVV10, with HSE06 for the gap that is marked so", "program": "dft", "known_error": "In our tests its exfoliation energies lay within the wide scatter of measurements for three crystals and 35% under the one measurement for a fourth, the gaps of 11 monolayers were on average a fifth narrower than tunnelling spectra give on a substrate (which itself narrows them), and the ionisation energies of three dichalcogenides were within 0.15 eV of the usual values on a substrate, so that with the narrow gaps their affinities came out 0.4 to 0.6 eV too large, while wide-gap BN's ionisation energy was 1.5 eV too small. Those tests were all without HSE06."}, "notes": ["The layers touch through hydrogen atoms and may be held by hydrogen bonds, which hold none of the crystals in our tests.", "X lies along the layer's a, and Y along its b.", "The layer's values leave out spin–orbit coupling.", "The shortest contact between the crystal's layers is H–H.", "The layer was relaxed with about 14 Å of vacuum between its images, keeping its symmetry, and wasn't tested for distortions or unstable vibrations. Its cell is converged to about 0.3% by its stress, with any steps made between relaxations in fixed cells.", "The space group and the ground state are the bulk crystal's, as are the sizes of the errors in the later notes, though their warnings about the method hold for the layer too.", "The remaining notes are on the crystal's structure and ground state.", "The gap in r²SCAN+rVV10 is typically 20 to 30% too narrow, by our tests."], "caution": "Some of these results are doubtful; see the notes after them.", "values": {"exfoliation_energy_meV_per_Å2": 15.8, "exfoliation_energy_meV_per_atom": 64, "exfoliation_energy_without_relaxing_the_layer_meV_per_Å2": 19.0, "layer_band_gap_eV": 1.67, "layer_gap_is_direct": false, "layer_least_direct_gap_eV": 1.91, "layer_valence_top_at": "Y", "layer_conduction_bottom_at": "X", "layer_band_gap_hse06_eV": 2.36, "layer_ionisation_energy_eV": 5.02, "layer_electron_affinity_eV": 3.35, "layer_magnetic_order": "none", "layer_thickness_between_outermost_nuclei_Å": 5.31, "layer_strain_when_freed_percent": {"least": -1.0, "greatest": 1.9}, "layer_spacing_in_the_crystal_Å": 6.55, "shortest_contact_between_layers_Å": 2.46}, "structure": {"free_layer": {"layer_group_in_its_standard_setting": "p-1", "cell": {"a": 6.423, "b": 6.369, "gamma": 90.03}, "columns": ["element", "x", "y", "height_Å"], "atoms": [["K", 0.7705, 0.1803, -0.381], ["K", 0.2295, 0.8197, 0.381], ["H", 0.112, 0.6296, -2.247], ["H", 0.888, 0.3704, 2.247], ["Se", 0.9679, 0.8006, -2.654], ["Se", 0.6723, 0.6449, -1.596], ["Se", 0.2752, 0.3098, -0.72], ["Se", 0.7248, 0.6902, 0.72], ["Se", 0.3277, 0.3551, 1.596], ["Se", 0.0321, 0.1993, 2.654]], "relaxed_in": "r²SCAN+rVV10"}, "bulk_crystal": {"cell": {"a": 6.426, "b": 6.313, "c": 6.686, "alpha": 89.27, "beta": 78.37, "gamma": 89.2}, "sites": [["K", "2i", 0.2089, 0.2053, -0.0148], ["H", "2i", 0.3069, 0.0327, 0.5287], ["Se", "2i", 0.1786, 0.8385, 0.5717], ["Se", "2i", 0.2846, 0.7037, 0.0915], ["Se", "2i", 0.4183, 0.6314, 0.7368]], "relaxed_in": "r²SCAN+rVV10", "starting_structure": "a calculated one from the Alexandria database"}}, "ground_state": {"method": "r²SCAN+rVV10", "program": "dft", "energy_above_hull_meV_per_atom": 50, "magnetic_order": "none"}, "notes_on_the_results": {"notes": ["The layer changes its shape when it's freed, with atoms moving by up to 1.4 Å.", "Where the edges lie is less sure than the gap, since other valleys may come close.", "In HSE06, by the DFT code, at the same positions and without spin–orbit coupling, the layer's gap is 2.36 eV, indirect by 0.25 eV. The crystal's gap in HSE06 is 1.82 eV.", "The remaining notes are on the crystal's structure and ground state.", "Started from a learned potential's guess instead, DFT relaxes the crystal into another form, with space group P-1 and 26.65 Å³ per atom, which is 5 meV per atom lower."]}, "run_times": {"this_property": ["r²SCAN+rVV10 single point, 9 runs (10 atoms, 80 k-points): 3 to 14 s each on 16 vCPUs, summing to 71 s.", "r²SCAN+rVV10 single point, 2 runs (10 atoms, 16 k-points, cell with vacuum): 27 to 31 s each on 4 vCPUs (Intel Xeon).", "r²SCAN+rVV10 relaxation in a fixed cell, 7 runs (10 atoms): from 13 s (16 k-points, cell with vacuum, 6 steps) to 44 s (16 k-points, cell with vacuum, 14 steps) on 16 vCPUs (Intel Xeon), summing to 2.5 min.", "r²SCAN+rVV10 single point with band energies, 2 runs (10 atoms, 16 k-points, cell with vacuum): 8 s (bands at 56 k-points) and 15 s (bands at 30 k-points) on 16 vCPUs.", "HSE06 single point with band energies, 2 runs (10 atoms): 14 s (64 k-points, bands at 3 k-points) and 21 s (12 k-points, bands at 2 k-points, cell with vacuum) on 32 vCPUs.", "Together these used 88 vCPU-minutes."]}}